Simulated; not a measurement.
{"formula": "Sc6AsP5", "space_group": "C2/m", "property": "plasma frequency and Fermi velocity", "method": {"name": "r²SCAN", "program": "The DFT code and BoltzTraP2 26.3.1", "known_error": "In our tests on 28 metals, its plasma frequencies missed the measured ones by 13% in the median and were mostly too high, most of all in the magnets Fe and FeSn, at 1.7 and 2.6 times the measured."}, "notes": ["BoltzTraP2 interpolated the bands from 282 irreducible k-points. The sums over the Fermi surface are at 300 K, without spin–orbit coupling. The plasma frequency is Drude's, unscreened. All electrons are taken to have one mean free path λ, which isn't calculated. Correlations that make electrons heavier are left out."], "values": {"plasma_frequency_eV": 2.69, "rms_fermi_velocity_1e5_m_per_s": 7.17, "resistivity_times_mean_free_path_1e-16_ohm_m2": 49.5, "lowest_plasma_frequency_eV": 2.67, "highest_plasma_frequency_eV": 2.72, "resistivity_times_mean_free_path_along_best_axis_1e-16_ohm_m2": 48.4, "resistivity_times_mean_free_path_along_worst_axis_1e-16_ohm_m2": 50.8}, "structure": {"cell": {"a": 6.545, "b": 11.336, "c": 6.545, "beta": 109.49}, "sites": [["Sc", "4i", 0.254, 0, 0.7479], ["Sc", "8j", 0.2468, 0.331, 0.7474], ["As", "2a", 0, 0, 0], ["P", "2d", 0, 0.5, 0.5], ["P", "4g", 0, 0.3332, 0], ["P", "4h", 0, 0.1656, 0.5]], "relaxed_in": "r²SCAN", "starting_structure": "a calculated one from the Alexandria database"}, "ground_state": {"method": "r²SCAN", "program": "dft", "energy_above_hull_meV_per_atom": 3, "magnetic_order": "none"}, "notes_on_the_results": {"notes": ["The plasma frequency is 2.72 eV along c, 2.69 normal to the bc plane and 2.67 along b, with a root mean square of 2.69. On their own k-mesh, these sums have 0.10 states per eV and atom at the Fermi level.", "The resistivity times λ is 48.4 × 10⁻¹⁶ Ω m² at 7° from c, 49.5 at 7° from the normal to the bc plane and 50.8 along b, with a harmonic mean of 49.5."]}, "run_times": {"this_property": ["r²SCAN single point with band energies, 3 runs (12 atoms, 6×6×6 k-mesh): from 9 s (bands at 94 k-points) to 17 s (bands at 320 k-points) on 16 vCPUs (AMD EPYC), summing to 40 s.", "BoltzTraP2, band interpolation and Boltzmann transport, 2 runs (12 atoms, 6 bands): 4 s (282 irreducible k-points) and 5 s (94 irreducible k-points) on 4 vCPUs (AMD EPYC).", "Together these used 11 vCPU-minutes."]}}